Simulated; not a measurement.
{"formula": "TiGeSe3", "space_group": "Pnma", "property": "Bader charges", "method": {"name": "r²SCAN+rVV10, with Bader's analysis of the density", "program": "our DFT code", "known_error": "In our tests on over 100 crystals, our DFT code's and VASP's mean charges of an element differed by 0.01 e in the median, and by about 0.3 e at most, in perchlorates, where our DFT code's match a calculation with all the electrons."}, "notes": ["Sites are numbered by element in the order of the structure's list, and are given only where an element's atoms differ by 0.05 e or more.", "A Bader charge is not an oxidation state: in a salt it's usually smaller, and in an alloy it also counts how the atoms share the space.", "Our own script averages the atoms' charges, and gives any maximum of the density on a bond between two like atoms of a non-metal or metalloid to those atoms."], "caution": "The crystal's structure or ground state is in some doubt; see the notes after the results.", "structure": {"cell": {"a": 9.39, "b": 3.619, "c": 13.958}, "sites": [["Ti", "4c", 0.1517, 0.25, 0.047], ["Ge", "4c", 0.0739, 0.25, 0.6571], ["Se", "4c", 0.0171, 0.25, 0.8898], ["Se", "4c", 0.1764, 0.25, 0.4872], ["Se", "4c", 0.2615, 0.25, 0.2154]], "relaxed_in": "r²SCAN+rVV10", "starting_structure": "a calculated one from the Alexandria database"}, "values": {"mean_charges_e": {"Ti": 1.72, "Ge": 0.72, "Se": -0.82}, "charges_of_unlike_sites_e": {"Se1": -0.91, "Se2": -0.83, "Se3": -0.71}, "mean_basin_volumes_Å3": {"Ti": 9.6, "Ge": 21.6, "Se": 29.1}}, "ground_state": {"method": "r²SCAN+rVV10", "program": "our DFT code", "energy_above_hull_meV_per_atom": 10, "magnetic_order": "none"}, "notes_on_the_results": {"notes": ["The remaining notes are on the crystal's structure and ground state.", "In r²SCAN+rVV10, a gap as narrow as this crystal's is often half the real one, or less."]}, "run_times": {"this_property": ["Our DFT code, r²SCAN+rVV10 single point with Bader charges (20 atoms, 84 k-points): 24 s on 16 vCPUs (AMD EPYC)."]}}